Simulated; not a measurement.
{"formula": "Mg2RuIr5B2", "space_group": "P4/mbm", "property": "magnetic ground state among collinear orders", "method": {"name": "r²SCAN", "program": "dft", "known_error": "On metals with no moment on V to Ni or in an f shell in our tests, it told rightly whether a magnet has a net moment or is an antiferromagnet in 4 of 7, gave moments to 7 of 18 that have no magnetic order, and made weak magnets' moments several times too large. Its competing phases and elements may have used any of our builds. Put on one zero, their energies agreed within 0.13 meV per atom in nine of ten, but about one magnetic run in fifty ended in another state."}, "notes": ["The moments are spins alone, and a site's is that within a sphere whose radius is about 0.4 of its atom's shortest bond.", "The values with spin–orbit coupling rest on a further run, with no atom moved and the spins started along c. All the others leave it out.", "The magnetic orders were compared without spin–orbit coupling, which is strong on Ru, and can change which is lowest.", "r²SCAN can give a metal moments that are too large, or that the real one lacks, and can choose the wrong order."], "caution": "Some of these results are doubtful; see the notes after them.", "values": {"magnetic_order": "antiferromagnetic", "kind_of_order_is_decided_in_this_method": true, "net_moment_μB_per_formula_unit": 0.0, "site_moments_μB": {"Ru": [1.44, -1.44]}, "with_spin_orbit": {"sizes_of_spin_moments_μB": {"Ru": 1.4}}, "without_it_on_the_same_k_points": {"sizes_of_spin_moments_μB": {"Ru": 1.44}}, "list_of_orders": [{"order": "the ground state's order (spins opposed in all of the Ru–Ru pairs at 2.89 Å and all at 6.76 Å)", "energy_meV_per_magnetic_atom": -93}, {"order": "spins opposed in all of the Ru–Ru pairs at 2.89 Å and half at 6.76 Å", "energy_meV_per_magnetic_atom": -84}, {"order": "spins opposed in all of the Ru–Ru pairs at 2.89 Å and none at 6.76 Å", "energy_meV_per_magnetic_atom": -73}, {"order": "spins opposed in half of the Ru–Ru pairs at 2.89 Å and all at 6.76 Å (1.0 μB on Ru)", "energy_meV_per_magnetic_atom": -21}, {"order": "parallel spins (1.0 μB on Ru)", "energy_meV_per_magnetic_atom": 0}]}, "structure": {"cell": {"a": 9.545, "c": 2.902}, "sites": [["Mg", "4g", 0.1774, 0.6774, 0], ["Ru", "2a", 0, 0, 0], ["Ir", "2c", 0, 0.5, 0.5], ["Ir", "8j", 0.0721, 0.2203, 0.5], ["B", "4g", 0.3773, 0.8773, 0]], "relaxed_in": "r²SCAN", "starting_structure": "a calculated one from the Alexandria database"}, "ground_state": {"method": "r²SCAN", "program": "dft", "energy_above_hull_meV_per_atom": 45}, "notes_on_the_results": {"notes": ["By their coarse meshes of k-points, the list's energies can be several meV off.", "Spins are opposed in all of the Ru–Ru pairs at 2.90 Å.", "This is the lowest state found from eight collinear starts. The list's distances and energies, per Ru, are from rougher runs with fewer k-points, on the structure relaxed from parallel spins. With the two compared states relaxed and with the full k-points, this state lies 93 meV per Ru below parallel spins. The list leaves out further states, from +0.6 up.", "Spin–orbit coupling takes the ground state's density of states at the Fermi level from 0.28 to 0.35 per eV per atom."]}}